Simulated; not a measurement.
{"formula": "RbLiZn2O3", "space_group": "P4_2/mnm", "property": "Seebeck coefficient against doping and temperature", "of": {"carriers": "holes"}, "method": {"name": "Boltzmann equation at a constant relaxation time, on HSE06's bands with spin–orbit coupling, as our own script fitted them to its levels and r²SCAN's", "program": "The DFT code and BoltzTraP2 26.3.1", "known_error": "In our only tests with gaps over 1 eV in r²SCAN, on three oxides and TiCoSb, whose gaps reach 2.2 eV, it fell short of all 14 measured coefficients, typically by a third."}, "notes": ["BoltzTraP2 interpolated the bands from 58 k-points that symmetry leaves distinct, and misses further points near the edges by about 3 meV.", "Each mass is that of one parabolic band with as many holes and the same conductivity or Seebeck coefficient.", "The values without an axis are for grains of all orientations side by side.", "While one sign of carrier conducts, the coefficient depends on how the relaxation time changes with energy, and not on its length. The second set of values has scattering in proportion to the density of states, which in doped crystals missed measurements by more, nearly always falling short, and sometimes had the wrong sign.", "Doping only moves the Fermi level in the static crystal's bands, which is crude at 10²¹ per cm³. Phonon drag and polarons are left out, and whether the crystal can be so doped or so heated isn't calculated.", "The remaining notes are on the crystal's structure and ground state.", "The gap in r²SCAN is typically 20 to 30% too narrow, by our tests."], "caution": "Some of these results are doubtful; see the notes after them.", "values": {"net_doping_per_cm3": [1e+18, 1e+19, 1e+20, 1e+21], "seebeck_coefficient_microvolt_per_K": {"300 K": [704, 505, 308, 120], "600 K": [778, 580, 382, 189], "900 K": [827, 629, 431, 237]}, "seebeck_coefficient_with_scattering_by_density_of_states_microvolt_per_K": {"300 K": [652, 454, 259, 80], "600 K": [732, 534, 336, 145], "900 K": [781, 583, 385, 191]}, "seebeck_coefficient_by_axis_microvolt_per_K": {"a": {"300 K": [691, 492, 295, 102], "600 K": [752, 554, 356, 160], "900 K": [800, 602, 404, 209]}, "c": {"300 K": [747, 549, 352, 167], "600 K": [828, 629, 431, 235], "900 K": [865, 667, 468, 271]}}, "conductivity_over_relaxation_time_1e18_per_ohm_m_s": {"300 K": [0.0075, 0.075, 0.74, 6.6], "600 K": [0.0056, 0.056, 0.55, 5.0], "900 K": [0.0043, 0.043, 0.43, 4.0]}, "conductivity_over_relaxation_time_by_axis_1e18_per_ohm_m_s": {"a": {"300 K": [0.0087, 0.087, 0.85, 7.0], "600 K": [0.0055, 0.055, 0.54, 4.6], "900 K": [0.0038, 0.038, 0.37, 3.3]}, "c": {"300 K": [0.0051, 0.051, 0.52, 5.7], "600 K": [0.0057, 0.057, 0.57, 5.8], "900 K": [0.0054, 0.054, 0.54, 5.4]}}, "fermi_level_below_the_valence_band_top_eV": {"300 K": [-0.15, -0.09, -0.03, 0.05], "600 K": [-0.36, -0.24, -0.12, 0.02], "900 K": [-0.59, -0.41, -0.23, -0.04]}, "conductivity_mass_in_electron_masses": {"300 K": [3.8, 3.8, 3.8, 4.3], "600 K": [5.1, 5.1, 5.1, 5.6], "900 K": [6.5, 6.5, 6.5, 7.0]}, "seebeck_mass_in_electron_masses": {"300 K": [5.1, 5.1, 5.0, 4.5], "600 K": [4.5, 4.5, 4.5, 4.4], "900 K": [4.4, 4.4, 4.4, 4.4]}, "highest_power_factor_over_relaxation_time_1e10_W_per_m_K2_s": {"300 K": 11, "600 K": 18, "900 K": 23}, "doping_at_that_power_factor_per_cm3": {"300 K": 5e+20, "600 K": 1e+21, "900 K": 1e+21}, "seebeck_coefficient_at_that_power_factor_microvolt_per_K": {"300 K": 171, "600 K": 189, "900 K": 237}, "gap_of_these_bands_eV": 3.65}, "structure": {"cell": {"a": 10.308, "c": 3.419}, "sites": [["Rb", "4f", 0.1095, 0.1095, 0], ["Li", "4g", 0.2015, 0.7985, 0], ["Zn", "8i", 0.1718, 0.4271, 0], ["O", "4f", 0.3583, 0.3583, 0], ["O", "8i", 0.1545, 0.6143, 0]], "relaxed_in": "r²SCAN", "starting_structure": "a measured one from the Crystallography Open Database"}, "ground_state": {"method": "r²SCAN", "program": "dft", "energy_above_hull_meV_per_atom": 0, "magnetic_order": "none"}, "notes_on_the_results": {"notes": ["The bands are r²SCAN's, corrected by a fit to HSE06's own levels at 36 k-points. Near the edges the fit misses a point that is left out of it by about 6 meV, on average.", "The bands have a gap of 3.65 eV, against a gap of 2.53 eV in r²SCAN with spin–orbit coupling.", "Within 0.3 eV of their top, the valence bands have maxima at Γ (one valley, shared by 2 bands), at Γ (one valley, 0.09 eV lower), at Γ (one valley, 0.17 eV lower), at a point near k = (0.31, 0, 0) (one valley, 0.24 eV lower) and further off at other points. Here k is in the reciprocal axes of the conventional cell. Near the valence band's top the fit misses one of HSE06's own levels by 35 meV, so a valley there may be only the fit's, and the holes' masses and coefficients may be well off. Valleys with a barrier of under 15 meV between them count as one.", "The highest power factor is sought among the dopings of 10¹⁷ to 10²¹ per cm³ that give the coefficient the carriers' own sign, and leave the Fermi level within 0.5 eV of the gap. At 600 and 900 K it is still rising at one of those limits."]}, "run_times": {"this_property": ["r²SCAN+SOC single point with band energies, 4 runs (28 atoms, 32 k-points): from 45 s (bands at 21 k-points) to 55 s (bands at 40 k-points) on 16 vCPUs (Intel Xeon), summing to 3.2 min.", "Gaussian-process model of a hybrid's correction to the bands, 3 runs: 1 s each on 4 vCPUs (Intel Xeon), summing to 3 s.", "HSE06+SOC single point with band energies, 4 runs (28 atoms, 12 k-points, light settings): from 2.0 min (bands at 6 k-points) to 3.4 min (bands at 9 k-points) on 32 vCPUs (Intel Xeon), summing to 11 min.", "BoltzTraP2, band interpolation and Boltzmann transport (28 atoms, 20 bands, 58 irreducible k-points): 4 s on 4 vCPUs (Intel Xeon).", "BoltzTraP2, band interpolation and search for valleys (28 atoms, 20 bands, 58 irreducible k-points): 2 s on 4 vCPUs (Intel Xeon).", "Together these used 6.6 vCPU-hours."]}}